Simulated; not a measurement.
{"formula": "Rb7Au3O2", "space_group": "I4/mmm", "property": "refractive index and optical absorption", "method": {"name": "r²SCAN by independent particles, moved to HSE06's gap, without excitons, local fields, phonons or spin–orbit coupling", "program": "dft", "known_error": "In our tests on 54 crystals with direct gaps over 1.2 eV, it missed the refractive index measured below the gap by 3% on average, while Abbe numbers were about a quarter too high, and absorption near the edge was often only half the measured."}, "notes": ["The onsets share the error of HSE06's gap. In our tests on 150 semiconductors to which it gave 1 to 4 eV, HSE06 missed the measured gap by 0.3 eV on average, and was up to about 1 eV too narrow in ionic ones.", "Coordinates of k are in the reciprocal axes of the conventional cell.", "The remaining notes are on the crystal's structure and ground state.", "In an intermetallic compound, boride, carbide or silicide of a transition metal, the gap in r²SCAN can be too wide as well as too narrow."], "caution": "Some of these results are doubtful; see the notes after them.", "structure": {"cell": {"a": 5.498, "c": 28.124}, "sites": [["Rb", "2a", 0, 0, 0], ["Rb", "4e", 0, 0, 0.1932], ["Rb", "8g", 0, 0.5, 0.0958], ["Au", "2b", 0, 0, 0.5], ["Au", "4e", 0, 0, 0.3188], ["O", "4e", 0, 0, 0.099]], "relaxed_in": "r²SCAN", "starting_structure": "a calculated one from the Alexandria database"}, "values": {"refractive_index_at_long_wavelengths": 2.0, "electronic_permittivity": 4.01, "refractive_index_at_589_nm": 2.06, "refractive_index_at_589_nm_by_polarisation": {"across c": 1.95, "along c": 2.28}, "birefringence_at_long_wavelengths": 0.081, "birefringence_at_589_nm": 0.322, "abbe_number": null, "onset_of_direct_absorption_at_1_per_μm_eV": 1.27, "onset_above_band_gap_eV": 0.09, "onset_of_direct_absorption_at_10_per_μm_eV": 3.85, "direct_absorption_at_589_nm_per_μm": 6.7, "efficiency_of_an_ideal_solar_cell_0.5_μm_thick_by_direct_absorption_percent": 29.0}, "ground_state": {"method": "r²SCAN", "program": "dft", "energy_above_hull_meV_per_atom": 19, "magnetic_order": "none"}, "notes_on_the_results": {"notes": ["Every transition is moved up by 0.74 eV, which makes the least direct gap 1.27 eV, as in HSE06. The band gap in HSE06 is 1.19 eV, and without phonons nothing is absorbed between the two.", "The transition across r²SCAN's least direct gap, at the zone-boundary point k = (0.5, 0, 0.5), is weak: its Kane energy 2|p|²/m is 0.11 eV, as a mean over polarisations (0.16 across c and 0.00 along c). The first transition at that point whose mean Kane energy is 1 eV or more lies 2.90 eV higher.", "Some polarisation reaches 1 per μm at 1.27 eV, and at 1.55 eV all of them do, a spread of 0.28 eV. By axis, it is first reached at 1.27 eV across c and 1.55 eV along c.", "Up to 8 eV, the mean ε₂, smoothed by 0.1 eV, has peaks of 1.4 at 2.3 eV, 5.6 at 4.6 eV and 4.3 at 6.1 eV.", "Light of 589 nm lies above the direct gap, so the index there is the real part of a complex one, which we haven't tested and which can change fast with the wavelength. The mean index doesn't rise from 656 nm to 486, where it is 2.08 and 1.97, so it has no Abbe number.", "Sunlight (AM1.5G) offers 40.6 mA/cm² above the band gap of 1.19 eV, of which a film 500 nm thick on a mirror, with no reflection at its front, absorbs 35.3 by direct transitions. With only the radiative loss of a perfect absorber with that gap, a film's efficiency would be 29.0%. That is as uncertain as the absorption near the edge.", "The shift exceeds the gap that it corrects, so the strength of the absorption near the edge is uncertain. If p, d or f levels of Au form a band edge, spin–orbit coupling mixes them, which can brighten a weak or forbidden transition, though not one that parity forbids, and can shrink the spread between polarisations.", "Spin–orbit coupling, which is left out, narrows the band gap by 0.05 eV, but hardly changes the least direct one."]}, "run_times": {"this_property": ["HSE06 single point with band energies (12 atoms, 49 k-points, bands at 4 k-points): 38 s on 16 vCPUs (Intel Xeon).", "r²SCAN single point with independent-particle optics (12 atoms, 100 k-points, 50-point k-mesh for the optics, 139 bands, k·p interpolation between the k-points): 1.7 min on 4 vCPUs (Intel Xeon).", "r²SCAN single point with independent-particle optics (12 atoms, 100 k-points, 1 k-point for the optics, 21 empty bands): 41 s on 4 vCPUs (Intel Xeon).", "Together these used 20 vCPU-minutes."]}}